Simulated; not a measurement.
{"material": "amorphous Si₆₅Al₁₃Y₁₃B₉ oxide", "nominal_atomic_percent": {"Al": 4.6, "B": 3.19, "O": 64.6, "Si": 23.01, "Y": 4.6}, "how_its_cells_were_made": "The learned potential PET-MAD-S 1.6 cooled 6 melts of about 99 atoms (starting temperature 3900 to 4500 K) at 110 to 120 K/ps, with its pressure corrected to DFT's, to 45% of their starting temperature, and then to 300 K in a few ps. VASP, in r²SCAN+rVV10 without spin, then relaxed each glass's atoms and volume at 0 K. Springs kept the hot anions from pairing. So fast a quench leaves more disorder than a real glass has, and the composition may really crystallise or unmix.", "cell": "Number 1 of 6. One cell's values scatter about the glass's.", "atoms_in_the_cell": {"Al": 4, "B": 3, "O": 64, "Si": 23, "Y": 5}, "structure": {"method": "A learned potential's quench, last relaxed in r²SCAN+rVV10 by our DFT code.", "cubic_cell_side_angstrom": 11.056, "positions_angstrom": {"Al": [[6.53, 0.08, 7.16], [4.84, 4.03, 7.28], [7.66, 0.42, 0.67], [10.57, 6.61, 2.82]], "B": [[5.39, 1.76, 0.17], [2.04, 7.58, 10.17], [10.41, 9.5, 9.1]], "O": [[1.65, 4.98, 6.75], [2.63, 9.33, 4.38], [2.15, 2.84, 10.15], [9.19, 8.32, 5.58], [3.1, 7.44, 2.58], [5.22, 5.36, 6.23], [3.07, 0.28, 10.59], [9.08, 0.17, 10.88], [4.83, 9.71, 9.5], [0.56, 3.16, 5.24], [2.29, 8.89, 9.96], [9.77, 8.59, 9.93], [5.53, 8.42, 2.75], [0.09, 4.55, 10.1], [5.2, 0.74, 6.39], [6.26, 3.33, 8.18], [10.27, 5.96, 1.15], [10.1, 4.43, 6.92], [3.06, 6.66, 9.95], [0.09, 10.52, 9.56], [0.58, 7.96, 3.1], [0.86, 7.08, 10.56], [8.37, 6.09, 10.09], [2.84, 7.13, 7.42], [5.51, 2.52, 3.49], [1.78, 5.1, 1.05], [8.41, 2.4, 4.45], [3.94, 9.24, 0.89], [6.08, 10.94, 3.47], [4.11, 4.91, 8.64], [9.19, 3.66, 2.4], [6.96, 10.01, 1.18], [3.61, 0.65, 3.42], [3.91, 4.31, 2.52], [2.64, 0.55, 5.83], [8.91, 7.17, 7.92], [5.09, 1.16, 1.31], [7.91, 9.11, 3.51], [1.19, 2.4, 2.28], [0.74, 2.87, 8.04], [6.82, 7.23, 5.04], [0.15, 5.27, 3.69], [4.88, 6.68, 0.83], [8.23, 3.29, 9.72], [7.77, 5.01, 5.95], [7.54, 1.05, 8.15], [6.55, 1.45, 10.5], [1.08, 0.15, 3.67], [5.23, 7.3, 8.45], [10.3, 9.37, 7.73], [8.95, 6.64, 3.56], [4.49, 2.52, 10.51], [3.46, 1.3, 8.28], [0.51, 0.15, 1.02], [7.65, 1.7, 1.81], [6.15, 4.09, 1.27], [2.19, 6.81, 4.9], [7.19, 8.42, 9.7], [3.82, 2.96, 6.37], [6.48, 9.48, 7.45], [0.26, 7.21, 6.69], [9.94, 1.08, 2.75], [6.25, 5.01, 3.76], [10.77, 1.98, 10.32]], "Si": [[3.76, 1.39, 6.66], [6.62, 9.61, 2.69], [0.46, 0.99, 2.43], [8.56, 7.59, 9.53], [7.14, 2.28, 9.09], [5.1, 1.06, 2.96], [3.22, 1.68, 9.81], [8.19, 7.81, 4.4], [9.95, 8.02, 6.93], [0.54, 3.79, 6.71], [0.63, 3.08, 9.63], [6.45, 5.65, 5.25], [5.91, 8.74, 8.77], [8.74, 2.14, 2.92], [5.48, 3.99, 2.77], [3.54, 9.79, 10.51], [0.52, 5.64, 0.23], [1.71, 6.55, 6.41], [10.64, 0.42, 10.78], [2.07, 7.95, 3.71], [2.5, 10.95, 4.34], [4.4, 7.9, 1.73], [3.85, 6.49, 8.5]], "Y": [[8.37, 4.89, 8.04], [3.88, 4.88, 0.34], [9.49, 4.26, 4.66], [8.29, 4.47, 0.66], [1.82, 4.02, 3.4]]}}, "density": {"method": "The volume that VASP's r²SCAN+rVV10 gave after the learned potential's quench.", "known_error": "It was 4% from the measured density (root mean square) in 45 oxide glasses and dense films.", "g_per_cm3": 2.77}, "thermal_conductivity": {"method": "Calculated by the harmonic theory of Allen and Feldman, in r²SCAN+rVV10 without spin, by our plane-wave PAW DFT code. That relaxed the cell's atoms again at its volume, to 0.003 eV/Å, and found its force constants by perturbation theory, at 500 eV and Γ. They were interpolated to 4×4×4 wavevectors, with the long-ranged forces of the Born charges. A mode's diffusivity sums its couplings to the others by the heat flux, and we gave that sum's delta function a Gaussian's standard deviation of 1.5 meV, which is four spacings of the lower half of the modes. The modes have Bose–Einstein statistics, and the structure is frozen at every temperature. Anharmonicity, the long free paths of sound waves, any electrons' heat and a film's interfaces are left out.", "known_error": "It usually reads low, and it failed its check on films. For about 55 bulk oxide glasses at room temperature, it gave a median 0.8 of the measured value, and 0.65 to 1.1 for eight in ten. About a quarter of those were measured as diffusivities, which we multiplied by our own heat capacities. For 19 oxide and nitride films the median was 0.8 too, but that range was 0.5 to 1.6, and it predicted the changes between one laboratory's films no better than assuming none. In–Zn and In–Ga–Zn oxides read 0.45 to 0.75, and no oxide of Hf or Zr could be checked. Other temperatures are nearly unchecked, and the cold values can be much lower still, as Si₃N₄'s was at 100 K.", "at_300_k_w_per_m_k": 0.865, "along_x_y_and_z_at_300_k_w_per_m_k": [0.851, 0.891, 0.852], "by_temperature_w_per_m_k": {"100 K": 0.454, "150 K": 0.614, "200 K": 0.725, "250 K": 0.805, "300 K": 0.865, "400 K": 0.946, "500 K": 0.997, "600 K": 1.03}}, "dielectric_response": {"method": "Perturbation theory in r²SCAN+rVV10 by our DFT code, on a shifted 2×2×2 mesh, with the ions' part from the harmonic modes at Γ. One soft mode can dominate that part in a cell.", "known_error": "These weren't themselves checked against measurements. In 356 oxide cells both constants were a median 2% above those of a method in VASP, whose static constant erred by about 25% against measured oxides. That one was 1.6 to 1.8 times too high for five of nine films with much La or Zr, and only 0.4 to 0.6 of the four highest measured constants, those of Nb₂O₅, SrTa₂O₆, LaLuO₃ and a bismuth borate.", "electronic_dielectric_constant": 2.47, "static_dielectric_constant": 5.83, "mean_born_charges_e": {"Al": 2.63, "B": 2.23, "O": -1.7, "Si": 3.23, "Y": 3.46}}, "run_times": ["r²SCAN+rVV10 relaxation, perturbation theory with a field and Allen–Feldman sums in our DFT code (99 atoms): 421 s on 16 vCPUs (AMD EPYC)."]}